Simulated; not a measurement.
{"formula": "Ga4SiO8", "space_group": "C2/m", "property": "point defect", "of": {"defect": "Al on Si's site"}, "method": {"name": "r²SCAN supercell at one k-point, searched from several starting structures in PBEsol, relaxed in VASP, given its energies by single points in our DFT code, corrected for its size, and set against HSE06's band edges", "program": "VASP 6.6.1 for the supercells' structures, with our DFT code for their energies, our DFT code for the band edges and the permittivity, and pydefect 0.10.1 for the correction", "known_error": "Twenty-four acceptors' levels were 0.26 eV from measured ones on average, and mostly too deep, and localised holes were up to 0.8 eV too deep; formation energies were 0.5 eV off for Schottky and Frenkel pairs, nearly all in halides, and a like calculation of neutral oxygen vacancies was 0.8 eV off. All those tests but the oxygen vacancies' had VASP's energies for the supercells, and not our DFT code's. The cells weren't relaxed again in our DFT code, which would usually change the energies only slightly. A capture's relaxation and emission peak are more sensitive to that."}, "notes": ["Charges from +1 to −1 were calculated, in a supercell of 78 atoms whose images lie 9.6 Å apart. There, at one mean-value k-point, away from Γ, VASP relaxed ten defect structures with PBEsol, and then, with r²SCAN, the best at each charge that the defect held. A relaxation stops, often at its first step in the second functional, once it is predicted to gain under 4 meV more in the first or 8 meV in the second, and that gain is counted. One that runs out of steps may have up to 50 meV left. The size correction (after Kumagai and Oba) uses a static permittivity of 8.8 to 12.5 by axis.", "The remaining notes are on the crystal's structure and ground state.", "The gap in r²SCAN is typically 20 to 30% too narrow, by our tests."], "caution": "Some of these results are doubtful; see the notes after them.", "structure": {"cell": {"a": 12.291, "b": 2.942, "c": 9.311, "beta": 126.2}, "sites": [["Ga", "4i", 0.2435, 0, 0.6434], ["Ga", "4i", 0.461, 0, 0.2774], ["Si", "2a", 0, 0, 0], ["O", "4i", 0.1156, 0, 0.7031], ["O", "4i", 0.1523, 0, 0.2066], ["O", "4i", 0.3544, 0, 0.5367], ["O", "4i", 0.4447, 0, 0.0681]], "relaxed_in": "r²SCAN", "starting_structure": "a calculated one from the Alexandria database"}, "values": {"host_band_gap_eV": 4.59, "stable_charges": [0, -1], "further_charges_may_be_stable": true, "transition_levels": [{"charges": "0/-1", "above_valence_band_eV": 1.23, "below_conduction_band_eV": 3.36, "kind": "hole localised at the defect"}], "formation_energy_with_fermi_level_at_valence_band_top_eV": {"+1": null, "0": 0.67, "-1": 1.9}, "formation_energy_with_fermi_level_in_mid_gap_eV": -0.39, "growth_for_these_energies": {"favours_the_defect": "most", "chemical_potentials_from_elements_at_0_K_eV": {"Al": -6.64, "Si": -6.86}, "in_equilibrium_with": ["the phases into which the crystal would decompose, in its place", "O₂ gas at 1000 K and 1 bar", "solid SiO₂ from the Materials Project", "solid Al₂SiO₅ from the Materials Project"]}, "unpaired_electrons": {"0": 1, "-1": 0}, "capture_of_a_carrier": {"charge_before": 0, "captures": "electron", "zero_phonon_line_eV": 3.36, "relaxation_energy_eV": 1.27, "mean_phonon_energy_meV": 69, "huang_rhys_factor": 18.5, "classical_barrier_to_nonradiative_capture_eV": 0.86, "emission_peak_if_radiative_eV": 2.09, "emission_width_at_300_K_eV": 0.75}}, "ground_state": {"method": "r²SCAN", "program": "our DFT code", "energy_above_hull_meV_per_atom": 65, "magnetic_order": "none"}, "notes_on_the_results": {"notes": ["Aligned by the mean electrostatic potential, HSE06's valence-band top lies 0.88 eV below r²SCAN's, and its conduction-band bottom 0.33 eV above r²SCAN's, whose gap is 3.38 eV with the supercell's settings. Unless it is said below, a deep level stays put while those edges move, so its depth changes by that edge's shift.", "The formation energies and levels are from single points in our DFT code with r²SCAN, at the same k-point, on the structures that VASP relaxed: the perfect cell's and the defect's at charges of +1, 0 and −1, and also as the trapped hole distorts it. The elements' energies are our DFT code's too, as the chemical potentials are. The structures, the spins, the orbitals that decide which states count and the relaxation that follows a capture are VASP's. So are r²SCAN's own gap and band edges above, and the energy by which the perfect crystal traps a carrier, which therefore compares only roughly with the energies here.", "At the level (0/−1) the hole is localised on a single O (one with 1 Al, 1 Ga and 1 Si neighbours). Its energy is taken from the orbital that it empties, in the distorted cell with that orbital filled, since r²SCAN would spread it out, and moves with the valence-band top from r²SCAN to HSE06. It isn't known whether the defect can turn positive, since no starting structure put a second hole into the first one's distortion.", "At a charge of −1, it has 6 O at 1.79 to 2.00 Å, where Si had 6 O at 1.72 to 1.88 Å. At a charge of 0 the defect has the localised hole. 71% of its orbital is on one O, with 11% on another O nearby. The first O's bond to Si, of 1.80 Å, lengthens by 0.11 Å, its bond to Ga, of 1.82 Å, lengthens by 0.09 Å, and its bond to Al, of 2.00 Å, lengthens by 0.16 Å.", "At a charge of +1 it or the atoms near it can rearrange, but the best such structure that was found didn't come out stable: it has 5 O at 1.72 to 1.93 Å, where Si had 6 O at 1.72 to 1.88 Å (of which 1 O is now 2.16 Å away), and lies 0.3 Å off the site, and one O atom has moved 0.9 Å off its site, and two O have formed a bond of 1.53 Å.", "These energies put the crystal 65 meV per atom above its competing phases of other formulas, so it is taken as level with them, which narrows the chemical potentials' range or fixes them.", "At a charge of 0 the defect can capture an electron from the conduction-band bottom, which frees 3.36 eV. The atoms then move, by 1.9 amu^½ Å in mass-weighted distance, and give 1.27 eV to phonons, so the emission peaks at 2.09 eV. Of that relaxation, 0.39 eV is the correction for the cell's size, mostly for the ions' polarisation beyond it. The motion and its forces are only those within the cell. By the forces that set off that motion, the phonons' mean energy is 69 meV, and so the Huang–Rhys factor is 18. That makes the band 0.70 eV wide at half its height in the cold, and 0.75 eV at 300 K. The two states' parabolas cross 0.86 eV up, which is the classical barrier to capture without light. Any error in HSE06's gap passes into these energies. Stiff modes rule the phonons' mean energy, so the Huang–Rhys factor is a lower bound. In our tests in GaN, this method's emission peaks were 0.15 to 0.9 eV too low.", "By this method a hole also traps itself in the perfect crystal, by 0.70 eV, so no more than the rest of its depth binds it to the defect.", "O₂ is taken as no richer than at 1000 K and 1 bar, and all else is at 0 K. With the Fermi level less than 2.69 eV below the conduction-band bottom its energy is below zero, so it would form until it had pushed the Fermi level back. No growth is in equilibrium with so unstable a crystal. Its own atoms' chemical potentials are on average 0.07 eV higher than those that are used, and one element's may be many times that, which would shift the formation energies, but not the levels.", "Only the nearest neighbours are listed, so longer bonds may be left out. HSE06 often makes so wide a gap too narrow, by a few tenths of an eV or, in the widest, by over 2 eV, so levels may lie further from one edge or both than is given, and one just inside the true gap may be missed. The edges' error also passes into the formation energies of charged states, and of those with a shallow or localised carrier.", "With two or more holes, this defect may have a lower structure than the search found, since two O atoms can then bond, and not every pair was tried. So the values that this is likeliest to change aren't given, and the others are for the structures that were found."]}, "run_times": {"this_property": ["Our DFT code, r²SCAN single point (13 atoms, 81 k-points): 6 s on 4 vCPUs (AMD EPYC).", "Our DFT code, HSE06 single point with band energies (13 atoms, 48 k-points, bands at 1 k-point): 34 s on 16 vCPUs (AMD EPYC).", "Our DFT code, r²SCAN single point with band energies (13 atoms, 144 k-points, bands at 4 k-points): 9 s on 4 vCPUs (AMD EPYC).", "Our DFT code, r²SCAN DFPT Γ-point phonons, permittivity and Born charges with their ground state (13 atoms, 81 k-points, further k-points of its own for the field's response): 24 s on 16 vCPUs (AMD EPYC).", "pydefect, finite-size charge corrections, 18 runs: 2 to 3 s each on 4 vCPUs (AMD EPYC), summing to 49 s.", "Our DFT code, r²SCAN single point, 5 runs (78 atoms, 1 k-point): from 19 s (charged cell) to 41 s (spin-polarised) on 4 vCPUs (Intel Xeon), summing to 2.1 min.", "Our DFT code, r²SCAN single point with band energies (13 atoms, 144 k-points, bands at 16 k-points): 25 s on 4 vCPUs (Intel Xeon).", "Its runs, timed or not, include those on the perfect crystal, and any on an element, but not those behind its hull of competing phases."]}}